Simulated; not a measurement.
{"property": "core-level binding energies and their shifts (XPS)", "surface": "bare Ru(0001)", "species": "The face's own top atoms, with nothing added.", "structure_from": "r²SCAN+rVV10 in our DFT code relaxed it.", "series": ["Core levels of the close-packed faces of bare metals, changing the metal", "Core levels of the metals, nitrides and oxides that meet in selective deposition, changing the surface", "Core levels of Ru(0001), changing how the surface is ended"], "slab": "The slab was cut from the bulk crystal, with 4 atomic layers. The lowest 2 are held at the bulk's places. Here its cell has 64 Ru in all, on 1.01 nm².", "definition": "A binding energy is the energy that takes one electron out of that atom's core shell, with the other electrons relaxed and the nuclei held, as in the main line of an X-ray photoelectron spectrum (XPS). It counts from the Fermi level. For a shift from a gas, the clean face's work function is added. A shift is this line less the other, so that a positive one is a higher binding energy. Its initial-state part is the change in the depth of the shell's Kohn–Sham level without a hole, and its final-state part is the rest, which is negative where the hole is better screened. Satellites, multiplets and vibrations are left out.", "method": "Plane-wave PAW DFT in VASP 6.6.1, in r²SCAN, RPBE and PBEsol, all on that one structure, with a cutoff of 450 eV, real-space projectors, Gaussian smearing of 0.15 eV, a shifted 3×3 mesh, and the Coulomb kernel cut off across the vacuum. The PAW file is Ru. Each energy is the difference of two self-consistent total energies, with and without the hole (ΔSCF). The hole is spherical and has no spin, and the rest of the core is frozen. The runs have no spin. The electron goes to the Fermi level. Our own classical correction, for a charge and its mirror image with the calculated dipole, takes out the repulsion of the hole's periodic images. Charges are Bader's, from critic2, and count the hole's own. They're only a rough guide to a shift, since a hole makes its atom's basin swell, and the border between two atoms of one element moves easily. A bond here is a distance within about 0.4 Å of the sum of two covalent radii.", "scale": "The calculation gives only differences, so each functional is made to match one measured line of each element, which no shift depends on: Ru 3d5/2 at 280 eV from the Fermi level in ruthenium (as given by the X-Ray Data Booklet).", "known_errors": "Our lab check was on faces of metals, clean and with atoms or small molecules. r²SCAN missed 19 measured shifts of the substrate's own top atoms by 0.07 eV on average, or 20% of their mean size (RPBE by 0.06 eV and PBEsol by 0.06 eV), and by 0.1 at most, and had the right sign in 15 of the 15 of 0.2 eV or more. It missed 34 binding energies by 0.20 eV on average, or 0.05% (RPBE by 0.26 eV and PBEsol by 0.27 eV), and by 0.7 at most. In a change of those from one species or surface to another it missed by 0.29 eV, or 23% of the changes' mean size. That met our own marks. On the molecules by which we chose the PAW files, r²SCAN's shifts differed on average from those of all-electron PySCF, whose whole core relaxes, by 0.34 eV for Ru (5%; 3 molecules; 0.07 eV in the final-state part alone). In tests on Al, Cu or Ru, a line moved by 0.02 eV on average and 0.07 at most with the holes twice as far apart, at the same coverage (6 holes, in PBEsol); by 0.01 eV on average and 0.02 at most with a finer k-mesh (6 holes, in PBEsol); by 0.04 eV on average and 0.14 at most with a cutoff of 600 eV and exact projectors (6 holes, in r²SCAN). At the top of a tall species the holes' distance moved one by 0.11 eV. No thicker slab of a metal was tested. A line also depends on its structure: bonds 0.02 Å shorter moved one molecule's Hf 4f by 0.22 eV.", "substrate": {"about": "Its own lines are of a hole in a supercell of 96 atoms of the bulk crystal, at the slab's calculated lattice. The scales' crystals have lattices of their own, so even a pure metal's line can differ a little from the one that sets its scale.", "binding_energy_eV": {"Ru 3d5/2": {"r²SCAN": 279.99, "RPBE": 280.0, "PBEsol": 279.99}}, "clean_face's_work_function_eV": {"r²SCAN": 5.05, "RPBE": 4.87, "PBEsol": 5.17}}, "lines": [{"line": "Ru 3d5/2", "atom": "Ru1", "which_is": "Ru bonded to 9 Ru", "atoms_like_it_with_itself": 16, "bond_lengths_ang": {"Ru": "2.57 to 2.70"}, "height_over_the_clean_face's_outermost_heavy_atom_ang": 0.0, "binding_energy_eV": {"r²SCAN": 279.65, "RPBE": 279.65, "PBEsol": 279.67}, "shifts": [{"from": "the substrate's own line", "eV": {"r²SCAN": -0.34, "RPBE": -0.35, "PBEsol": -0.33}, "initial-state_part_in_r²SCAN_eV": -0.27, "final-state_part_in_r²SCAN_eV": -0.07}], "in_r²SCAN": {"bader_charge_without_and_with_the_hole_e": [-0.06, -0.32], "correction_for_the_hole's_images_already_included_eV": 0.0}}, {"line": "Ru 3d5/2", "atom": "Ru2", "which_is": "Ru bonded to 12 Ru", "atoms_like_it_with_itself": 16, "bond_lengths_ang": {"Ru": "2.57 to 2.70"}, "height_over_the_clean_face's_outermost_heavy_atom_ang": -2.0, "binding_energy_eV": {"r²SCAN": 280.16, "RPBE": 280.16, "PBEsol": 280.15}, "shifts": [{"from": "the substrate's own line", "eV": {"r²SCAN": 0.17, "RPBE": 0.16, "PBEsol": 0.16}, "initial-state_part_in_r²SCAN_eV": 0.19, "final-state_part_in_r²SCAN_eV": -0.02}], "in_r²SCAN": {"bader_charge_without_and_with_the_hole_e": [0.06, -0.26], "correction_for_the_hole's_images_already_included_eV": 0.0}}], "agreement_of_the_functionals": {"shifts_whose_sign_they_agree_on": 2, "shifts_whose_sign_they_disagree_on": 0, "their_mean_span": "0.02 eV, or 7% of the shifts' mean size"}, "structure": {"about": "In Å, with z along the outward normal. The atoms with lines are numbered, and the slab's nearest atoms follow.", "cell_ang": [[10.788, 0.0, 0.0], [-5.394, 9.343, 0.0], [0.0, 0.0, 17.0]], "atoms": ["Ru1 0.00 0.00 0.00", "Ru2 5.40 3.11 -2.05", "Ru 0.00 -1.56 -2.05", "Ru -1.35 0.78 -2.05", "Ru 1.35 0.78 -2.05", "Ru 6.74 2.33 0.00", "Ru 4.05 2.33 0.00", "Ru 5.40 4.67 0.00", "Ru 4.05 2.33 -4.18", "Ru 6.75 2.33 -4.18", "Ru 5.40 4.67 -4.18", "Ru 4.05 0.78 -2.05", "Ru 2.70 3.11 -2.05", "Ru 6.74 0.78 -2.05", "Ru 4.05 5.45 -2.05", "Ru 8.09 3.11 -2.05", "Ru 6.74 5.45 -2.05", "Ru -1.35 -2.34 0.00", "Ru -2.69 0.00 0.00", "Ru 1.35 -2.34 0.00", "Ru -1.35 2.34 0.00", "Ru 2.70 0.00 0.00", "Ru 1.35 2.33 0.00"]}, "run_times": ["the ground state of a slab in VASP, in PBEsol and then RPBE and then r²SCAN (64 atoms): 1,170 s on 16 vCPUs (AMD EPYC).", "a core hole of a slab in VASP, in PBEsol and then RPBE and then r²SCAN, 2 runs (64 atoms): 1,120 to 1,171 s each on 16 vCPUs (AMD EPYC).", "a ground state or a core hole in VASP, with no result as it stopped with an error: 14 s on 16 vCPUs (AMD EPYC).", "a ground state or a core hole in VASP, with no result as it ran out of memory, 2 runs: 14 to 15 s each on 16 vCPUs (AMD EPYC).", "the ground state of a crystal in VASP, in PBEsol and then RPBE and then r²SCAN (96 atoms): 3,240 s on 32 vCPUs (AMD EPYC).", "a core hole of a crystal in VASP, in PBEsol and then RPBE and then r²SCAN (96 atoms): 4,464 s on 32 vCPUs (AMD EPYC)."]}